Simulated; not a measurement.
{"material": "amorphous Ga₀.₉Al₀.₁O₀.₉₁N₀.₃₉ on Si", "family": "amorphous insulators on silicon, germanium and other cubic channels", "design": {"channel": "Si", "host": "Ga", "guest": "Al", "share": 0.1, "nitrogen": 0.3}, "what": "one periodic stack of amorphous Ga₀.₉Al₀.₁O₀.₉₁N₀.₃₉ and Si(001), with two interfaces", "formula": "Al6Ga57N29O67Si88", "method": "A stack is periodic, with two abrupt interfaces on Si(001), and has no native oxide, interlayer, hydrogen or fixed charge. The insulator has just enough extra anions to take the electrons of the faces' cut bonds. The insulator was melted and quenched between the faces by the learned potential PET-MAD, with every mass set to 25 u, under restraints that keep the channel whole, its back bonds free of anions, the anions apart and the film unpolarised. Then r²SCAN relaxed it for up to about eight steps at one k-point, with the channel's inner planes held, and lined up the two sides by the potentials at their atoms. The insulator's edges are medians over 6 cells of the glass alone, which PET-MAD quenched and r²SCAN relaxed. They are from PBE0 with 1/ε∞ of exact exchange, in one snapshot of PET-MAD's zero-point and 300 K vibrations. The channel's edges are HSE06's at r²SCAN's lattice, with the valence edge raised as spin–orbit coupling raises r²SCAN's. The code is our DFT code, but for the channel's lattice and spin–orbit shift and the glass's ε∞, which are VASP's.", "check_against_measurements": {"summary": "This method failed its check, against internal photoemission from one group on 12 channels and photoemission from seven groups on silicon. Between channels, a change in the insulator's conduction edge over the channel's valence edge was 0.68 eV off (root mean square), where 0.5 was allowed and predicting no change gives 0.70. A change of insulator was 0.69 eV off for electrons, against 0.64, and 0.87 for holes, against 0.92. Without silica, both were about twice as far off as predicting no change. Against internal photoemission, the conduction edges of insulators other than silica lay 0.5 eV too low on silicon, on average, and 0.5 eV too high on germanium. Barriers for holes were 0.7 eV too high on average, and Al₂O₃'s and HfO₂'s on silicon 0.9 to 2.3 eV too high. Nine of the alloy channels weren't compared, SiGe among them. The channel's gap, which the barrier for electrons subtracts, is unchecked, as are the density, the permittivity and the bonds.", "properties": {}}, "caveats": ["The potential feels no long-range field, and it sets where the ions near the interface end up, and so the interface's dipole. Melting eight pairs again in r²SCAN moved their mean barriers by up to 0.7 eV, and the standard errors leave that out.", "A stack has a gap if r²SCAN gives it over 0.3 eV at its one k-point. The others are averaged in, and the mean is unsound if they are the majority.", "By our own rule, a cell is partly crystallised if its cations' strongest Bragg peak is over half a perfect crystal's. Glassy ones have 0.15 to 0.4 of it, and some lie between.", "The hybrid's gaps of these glasses can miss those of real films by about 2 eV either way. Silica's is 9.9 eV against a measured 8.9 (Afanas'ev and Stesmans, 2000)."], "this_stack": {"electron_barrier_ev": null, "hole_barrier_ev": null, "r2scan_gap_at_one_k_point_ev": 0.08}, "mean_of_all_stacks": {"electron_barrier_ev": null, "hole_barrier_ev": null, "percent_with_a_gap": 0.0}, "partly_crystallised": false, "strongest_bragg_peak_of_the_cations": 0.154, "mean_atom_of_the_channel_faces": {"bonds_to_insulator_anions": 2.062, "bonds_to_insulator_cations": 0.062, "bonds_along_the_face": 0.0, "share_with_under_four_bonds": 0.0}, "largest_force_left_ev_angstrom": 0.087, "quench_ps": 14.7, "structure_from_learned_potential": {"lattice_angstrom": [[10.88, 0.0, 0.0], [0.0, 10.88, 0.0], [0.0, 0.0, 32.353]], "sites_fractional": [["Si", 0.0372, 0.0243, 0.4321], ["Si", 0.2346, 0.2355, 0.42], ["Si", 0.9869, 0.4701, 0.4301], ["Si", 0.2704, 0.7557, 0.4218], ["Si", 0.4815, 0.9674, 0.42], ["Si", 0.765, 0.2737, 0.4254], ["Si", 0.5422, 0.5219, 0.4274], ["Si", 0.7281, 0.7346, 0.4141], ["Si", 0.1188, 0.3708, 0.3797], ["Si", 0.3779, 0.1228, 0.3796], ["Si", 0.1261, 0.876, 0.382], ["Si", 0.381, 0.6122, 0.3818], ["Si", 0.632, 0.3792, 0.3794], ["Si", 0.8773, 0.1189, 0.3867], ["Si", 0.6173, 0.8697, 0.3732], ["Si", 0.8816, 0.6163, 0.3816], ["Si", 0.9931, 0.2449, 0.3385], ["Si", 0.2499, 0.9987, 0.3374], ["Si", 0.0002, 0.7503, 0.3391], ["Si", 0.2489, 0.4959, 0.3386], ["Si", 0.5016, 0.2521, 0.3383], ["Si", 0.7533, 0.0013, 0.3386], ["Si", 0.4912, 0.7417, 0.3352], ["Si", 0.755, 0.5008, 0.3365], ["Si", 0.125, 0.125, 0.2942], ["Si", 0.375, 0.375, 0.2942], ["Si", 0.125, 0.625, 0.2942], ["Si", 0.375, 0.875, 0.2942], ["Si", 0.625, 0.125, 0.2942], ["Si", 0.875, 0.375, 0.2942], ["Si", 0.625, 0.625, 0.2942], ["Si", 0.875, 0.875, 0.2942], ["Si", 0.0, 0.0, 0.2522], ["Si", 0.25, 0.25, 0.2522], ["Si", 0.0, 0.5, 0.2522], ["Si", 0.25, 0.75, 0.2522], ["Si", 0.5, 0.0, 0.2522], ["Si", 0.75, 0.25, 0.2522], ["Si", 0.5, 0.5, 0.2522], ["Si", 0.75, 0.75, 0.2522], ["Si", 0.125, 0.375, 0.2102], ["Si", 0.375, 0.125, 0.2102], ["Si", 0.125, 0.875, 0.2102], ["Si", 0.375, 0.625, 0.2102], ["Si", 0.625, 0.375, 0.2102], ["Si", 0.875, 0.125, 0.2102], ["Si", 0.625, 0.875, 0.2102], ["Si", 0.875, 0.625, 0.2102], ["Si", 0.0, 0.25, 0.1681], ["Si", 0.25, 0.0, 0.1681], ["Si", 0.0, 0.75, 0.1681], ["Si", 0.25, 0.5, 0.1681], ["Si", 0.5, 0.25, 0.1681], ["Si", 0.75, 0.0, 0.1681], ["Si", 0.5, 0.75, 0.1681], ["Si", 0.75, 0.5, 0.1681], ["Si", 0.125, 0.125, 0.1261], ["Si", 0.375, 0.375, 0.1261], ["Si", 0.125, 0.625, 0.1261], ["Si", 0.375, 0.875, 0.1261], ["Si", 0.625, 0.125, 0.1261], ["Si", 0.875, 0.375, 0.1261], ["Si", 0.625, 0.625, 0.1261], ["Si", 0.875, 0.875, 0.1261], ["Si", 0.0016, 0.0013, 0.0855], ["Si", 0.2466, 0.2579, 0.0839], ["Si", 0.9961, 0.5018, 0.0839], ["Si", 0.2571, 0.7486, 0.0835], ["Si", 0.5021, 0.0025, 0.0814], ["Si", 0.7512, 0.2507, 0.0817], ["Si", 0.5021, 0.5002, 0.0813], ["Si", 0.744, 0.7536, 0.0847], ["Si", 0.1288, 0.3891, 0.0405], ["Si", 0.377, 0.1398, 0.0424], ["Si", 0.1367, 0.885, 0.0454], ["Si", 0.3839, 0.6322, 0.0375], ["Si", 0.637, 0.3856, 0.0379], ["Si", 0.8813, 0.1214, 0.0412], ["Si", 0.6317, 0.8774, 0.0379], ["Si", 0.866, 0.6276, 0.0447], ["Si", 0.0282, 0.2315, 0.0019], ["Si", 0.2397, 0.0286, 0.0006], ["Si", 0.0021, 0.7593, 0.0093], ["Si", 0.2231, 0.5503, 0.9965], ["Si", 0.5092, 0.2535, 0.9981], ["Si", 0.8016, 0.9588, 0.9979], ["Si", 0.5268, 0.7378, 0.9925], ["Si", 0.7375, 0.5263, 0.9853], ["Ga", 0.7023, 0.34, 0.5178], ["O", 0.07, 0.857, 0.8993], ["Ga", 0.6376, 0.8145, 0.7896], ["Ga", 0.2353, 0.2438, 0.8567], ["O", 0.5902, 0.1364, 0.9828], ["O", 0.7036, 0.3253, 0.6605], ["O", 0.395, 0.2228, 0.8489], ["O", 0.5469, 0.29, 0.5436], ["Ga", 0.985, 0.2798, 0.5498], ["O", 0.1421, 0.1434, 0.8901], ["O", 0.0683, 0.0876, 0.6262], ["O", 0.7431, 0.5681, 0.8649], ["N", 0.316, 0.7516, 0.6202], ["Ga", 0.4429, 0.9114, 0.5095], ["Ga", 0.3576, 0.8217, 0.7345], ["O", 0.1695, 0.6416, 0.5476], ["Ga", 0.5187, 0.4574, 0.561], ["Ga", 0.9971, 0.5254, 0.6067], ["O", 0.3432, 0.6541, 0.7114], ["Al", 0.5627, 0.3705, 0.9167], ["N", 0.9144, 0.8579, 0.9787], ["O", 0.7287, 0.8123, 0.517], ["Ga", 0.7596, 0.5961, 0.5834], ["Ga", 0.3843, 0.3849, 0.6385], ["Ga", 0.5787, 0.592, 0.8494], ["O", 0.0761, 0.6656, 0.6362], ["Ga", 0.2395, 0.4045, 0.573], ["O", 0.2998, 0.3336, 0.45], ["Ga", 0.194, 0.0959, 0.503], ["O", 0.4657, 0.3719, 0.6887], ["N", 0.0712, 0.4125, 0.5695], ["Ga", 0.989, 0.0037, 0.5806], ["N", 0.0079, 0.9597, 0.4796], ["O", 0.1899, 0.4058, 0.8659], ["Ga", 0.642, 0.8823, 0.8702], ["Ga", 0.7733, 0.2626, 0.85], ["O", 0.1369, 0.2422, 0.8074], ["Ga", 0.9827, 0.2075, 0.9065], ["N", 0.8267, 0.9582, 0.5954], ["O", 0.0881, 0.8766, 0.5631], ["Ga", 0.057, 0.5628, 0.9428], ["O", 0.0015, 0.7337, 0.821], ["Ga", 0.4903, 0.6881, 0.6112], ["O", 0.655, 0.2399, 0.8961], ["O", 0.964, 0.6282, 0.7213], ["O", 0.3752, 0.8635, 0.4265], ["N", 0.7763, 0.6999, 0.7857], ["N", 0.6363, 0.6416, 0.4453], ["N", 0.5084, 0.5095, 0.6188], ["Ga", 0.8555, 0.9972, 0.837], ["O", 0.4627, 0.7835, 0.9497], ["Ga", 0.3048, 0.5079, 0.8957], ["O", 0.5471, 0.987, 0.9026], ["O", 0.1306, 0.127, 0.9902], ["N", 0.4779, 0.467, 0.876], ["Ga", 0.9351, 0.759, 0.7659], ["O", 0.645, 0.731, 0.5882], ["N", 0.8113, 0.4103, 0.7392], ["O", 0.4644, 0.3233, 0.956], ["O", 0.5234, 0.9914, 0.4673], ["Ga", 0.366, 0.7728, 0.84], ["Ga", 0.6416, 0.1032, 0.931], ["O", 0.214, 0.2061, 0.6756], ["O", 0.8432, 0.1031, 0.6791], ["Ga", 0.3163, 0.6307, 0.5108], ["Ga", 0.8326, 0.4811, 0.9062], ["Ga", 0.9043, 0.9007, 0.9209], ["N", 0.1471, 0.1321, 0.4476], ["N", 0.8478, 0.1646, 0.8043], ["Ga", 0.8138, 0.9423, 0.6535], ["Ga", 0.5452, 0.0054, 0.7145], ["N", 0.8508, 0.5544, 0.6406], ["O", 0.6469, 0.3186, 0.8137], ["O", 0.7734, 0.7854, 0.6781], ["Al", 0.6947, 0.1695, 0.6787], ["O", 0.7621, 0.0001, 0.9505], ["Ga", 0.6902, 0.897, 0.5662], ["Ga", 0.4408, 0.1453, 0.564], ["N", 0.357, 0.4736, 0.5359], ["O", 0.3494, 0.03, 0.6054], ["O", 0.5088, 0.4508, 0.4702], ["Ga", 0.873, 0.8491, 0.4861], ["Ga", 0.2417, 0.0638, 0.7202], ["Ga", 0.9774, 0.4768, 0.751], ["N", 0.2342, 0.471, 0.6435], ["Ga", 0.1621, 0.7548, 0.591], ["O", 0.8027, 0.8442, 0.4361], ["N", 0.2265, 0.4959, 0.9468], ["O", 0.3465, 0.7212, 0.7858], ["O", 0.2964, 0.9888, 0.9567], ["Ga", 0.2553, 0.6337, 0.6608], ["O", 0.9848, 0.7283, 0.4972], ["Ga", 0.0948, 0.711, 0.8682], ["Ga", 0.0062, 0.1469, 0.6775], ["O", 0.3066, 0.9134, 0.8694], ["Ga", 0.1394, 0.9821, 0.8689], ["N", 0.0618, 0.0903, 0.7304], ["O", 0.9728, 0.2739, 0.9577], ["Al", 0.6234, 0.7532, 0.6947], ["Ga", 0.8437, 0.4154, 0.6774], ["Ga", 0.7365, 0.2491, 0.7668], ["Ga", 0.5989, 0.464, 0.667], ["Ga", 0.0157, 0.1349, 0.7861], ["Ga", 0.4766, 0.3543, 0.8271], ["Al", 0.0324, 0.4443, 0.8537], ["N", 0.5553, 0.8425, 0.7394], ["O", 0.8245, 0.2839, 0.5508], ["O", 0.0044, 0.4868, 0.8043], ["N", 0.9977, 0.5791, 0.8887], ["O", 0.6402, 0.6429, 0.9814], ["Ga", 0.4655, 0.2767, 0.7366], ["Ga", 0.7143, 0.5541, 0.7585], ["Ga", 0.034, 0.9113, 0.7283], ["O", 0.5214, 0.7929, 0.6552], ["Ga", 0.1476, 0.3659, 0.678], ["O", 0.4643, 0.7353, 0.5191], ["Ga", 0.3989, 0.9165, 0.9214], ["O", 0.6865, 0.4484, 0.9406], ["Ga", 0.8451, 0.6946, 0.8436], ["N", 0.3784, 0.9746, 0.6965], ["O", 0.2042, 0.8978, 0.7433], ["O", 0.2715, 0.9424, 0.5116], ["Ga", 0.3869, 0.9056, 0.643], ["N", 0.3359, 0.2697, 0.5977], ["N", 0.812, 0.8424, 0.8749], ["N", 0.6102, 0.1766, 0.731], ["O", 0.9846, 0.3203, 0.6684], ["O", 0.6875, 0.9597, 0.8179], ["N", 0.389, 0.4028, 0.7757], ["O", 0.3262, 0.1845, 0.7498], ["N", 0.6685, 0.5196, 0.5377], ["O", 0.5668, 0.5598, 0.7895], ["O", 0.8995, 0.066, 0.8916], ["O", 0.0297, 0.4914, 0.4777], ["Ga", 0.6276, 0.6684, 0.5035], ["N", 0.9065, 0.3429, 0.8769], ["Al", 0.927, 0.7049, 0.6712], ["O", 0.9821, 0.8677, 0.6733], ["N", 0.5411, 0.7624, 0.8441], ["O", 0.6348, 0.0239, 0.6643], ["Ga", 0.3968, 0.3403, 0.495], ["O", 0.5362, 0.9868, 0.5541], ["O", 0.0335, 0.9986, 0.8227], ["Ga", 0.2319, 0.1443, 0.6213], ["O", 0.8764, 0.5322, 0.9603], ["O", 0.0705, 0.1338, 0.5456], ["Ga", 0.127, 0.8351, 0.4984], ["O", 0.1295, 0.4044, 0.7335], ["O", 0.6286, 0.5889, 0.7058], ["O", 0.918, 0.6071, 0.5627], ["Ga", 0.4071, 0.5742, 0.7624], ["Al", 0.0261, 0.5911, 0.5206], ["O", 0.8773, 0.3687, 0.4354], ["N", 0.1051, 0.6589, 0.9879], ["O", 0.6984, 0.2531, 0.4694], ["N", 0.2274, 0.7107, 0.4697], ["O", 0.2619, 0.6624, 0.8686], ["Ga", 0.2342, 0.321, 0.7694], ["O", 0.3405, 0.1838, 0.5176]]}, "structure_after_r2scan": {"lattice_angstrom": [[10.88, 0.0, 0.0], [0.0, 10.88, 0.0], [0.0, 0.0, 32.353]], "sites_fractional": [["Si", 0.0348, 0.0224, 0.432], ["Si", 0.2287, 0.2382, 0.4194], ["Si", 0.9841, 0.4722, 0.429], ["Si", 0.2691, 0.7574, 0.4214], ["Si", 0.4805, 0.9679, 0.4199], ["Si", 0.7628, 0.2748, 0.4256], ["Si", 0.5386, 0.5194, 0.4268], ["Si", 0.7251, 0.7339, 0.4145], ["Si", 0.1147, 0.3731, 0.3783], ["Si", 0.3777, 0.126, 0.3804], ["Si", 0.1235, 0.876, 0.3818], ["Si", 0.3786, 0.6118, 0.3818], ["Si", 0.6294, 0.3782, 0.379], ["Si", 0.8747, 0.1185, 0.3868], ["Si", 0.6164, 0.8705, 0.373], ["Si", 0.8808, 0.618, 0.3815], ["Si", 0.9908, 0.244, 0.3386], ["Si", 0.2501, 0.9992, 0.3383], ["Si", 0.9995, 0.7503, 0.3388], ["Si", 0.2482, 0.496, 0.3381], ["Si", 0.5007, 0.2515, 0.3379], ["Si", 0.7525, 0.0008, 0.3384], ["Si", 0.4907, 0.7413, 0.3358], ["Si", 0.7547, 0.5005, 0.3372], ["Si", 0.125, 0.125, 0.2942], ["Si", 0.375, 0.375, 0.2942], ["Si", 0.125, 0.625, 0.2942], ["Si", 0.375, 0.875, 0.2942], ["Si", 0.625, 0.125, 0.2942], ["Si", 0.875, 0.375, 0.2942], ["Si", 0.625, 0.625, 0.2942], ["Si", 0.875, 0.875, 0.2942], ["Si", 0.0, 0.0, 0.2522], ["Si", 0.25, 0.25, 0.2522], ["Si", 0.0, 0.5, 0.2522], ["Si", 0.25, 0.75, 0.2522], ["Si", 0.5, 0.0, 0.2522], ["Si", 0.75, 0.25, 0.2522], ["Si", 0.5, 0.5, 0.2522], ["Si", 0.75, 0.75, 0.2522], ["Si", 0.125, 0.375, 0.2102], ["Si", 0.375, 0.125, 0.2102], ["Si", 0.125, 0.875, 0.2102], ["Si", 0.375, 0.625, 0.2102], ["Si", 0.625, 0.375, 0.2102], ["Si", 0.875, 0.125, 0.2102], ["Si", 0.625, 0.875, 0.2102], ["Si", 0.875, 0.625, 0.2102], ["Si", 0.0, 0.25, 0.1681], ["Si", 0.25, 0.0, 0.1681], ["Si", 0.0, 0.75, 0.1681], ["Si", 0.25, 0.5, 0.1681], ["Si", 0.5, 0.25, 0.1681], ["Si", 0.75, 0.0, 0.1681], ["Si", 0.5, 0.75, 0.1681], ["Si", 0.75, 0.5, 0.1681], ["Si", 0.125, 0.125, 0.1261], ["Si", 0.375, 0.375, 0.1261], ["Si", 0.125, 0.625, 0.1261], ["Si", 0.375, 0.875, 0.1261], ["Si", 0.625, 0.125, 0.1261], ["Si", 0.875, 0.375, 0.1261], ["Si", 0.625, 0.625, 0.1261], ["Si", 0.875, 0.875, 0.1261], ["Si", 0.0014, 0.001, 0.0854], ["Si", 0.2451, 0.2579, 0.0837], ["Si", 0.995, 0.5016, 0.0837], ["Si", 0.2567, 0.7485, 0.0833], ["Si", 0.5011, 0.0021, 0.0815], ["Si", 0.7499, 0.2503, 0.0816], ["Si", 0.5011, 0.4997, 0.081], ["Si", 0.7437, 0.7526, 0.0845], ["Si", 0.1239, 0.3863, 0.0393], ["Si", 0.3724, 0.1357, 0.0423], ["Si", 0.1344, 0.8826, 0.045], ["Si", 0.3788, 0.6282, 0.0364], ["Si", 0.6326, 0.3813, 0.0371], ["Si", 0.8775, 0.1186, 0.041], ["Si", 0.628, 0.8748, 0.0376], ["Si", 0.8627, 0.6247, 0.0437], ["Si", 0.0238, 0.2266, 0.0018], ["Si", 0.2352, 0.0258, 0.0006], ["Si", 0.9995, 0.7568, 0.0098], ["Si", 0.2147, 0.546, 0.9955], ["Si", 0.5031, 0.2488, 0.9985], ["Si", 0.7966, 0.9564, 0.9985], ["Si", 0.525, 0.7324, 0.9928], ["Si", 0.7364, 0.5236, 0.9882], ["Ga", 0.7007, 0.336, 0.5194], ["O", 0.0649, 0.8504, 0.8984], ["Ga", 0.636, 0.8056, 0.791], ["Ga", 0.226, 0.2378, 0.8564], ["O", 0.5861, 0.1334, 0.9824], ["O", 0.6983, 0.3221, 0.6597], ["O", 0.3836, 0.2126, 0.8453], ["O", 0.5527, 0.2861, 0.5489], ["Ga", 0.9868, 0.281, 0.5486], ["O", 0.1338, 0.1364, 0.8893], ["O", 0.0645, 0.0855, 0.625], ["O", 0.7371, 0.5549, 0.8647], ["N", 0.3122, 0.7492, 0.6209], ["Ga", 0.4419, 0.911, 0.5098], ["Ga", 0.3539, 0.8153, 0.7348], ["O", 0.1688, 0.6428, 0.5476], ["Ga", 0.516, 0.454, 0.5612], ["Ga", 0.9916, 0.5249, 0.606], ["O", 0.3388, 0.6483, 0.7112], ["Al", 0.5553, 0.3627, 0.9177], ["N", 0.9101, 0.8554, 0.9795], ["O", 0.7266, 0.808, 0.5173], ["Ga", 0.7551, 0.5947, 0.5831], ["Ga", 0.3801, 0.3799, 0.6382], ["Ga", 0.5745, 0.5826, 0.8498], ["O", 0.0712, 0.6635, 0.636], ["Ga", 0.236, 0.4093, 0.5737], ["O", 0.2797, 0.3417, 0.4506], ["Ga", 0.1956, 0.0966, 0.5018], ["O", 0.4615, 0.3655, 0.6881], ["N", 0.0679, 0.4206, 0.5658], ["Ga", 0.9864, 0.0032, 0.5794], ["N", 0.0069, 0.957, 0.4795], ["O", 0.1822, 0.4003, 0.8644], ["Ga", 0.6401, 0.8716, 0.8718], ["Ga", 0.7672, 0.2525, 0.8497], ["O", 0.1312, 0.2343, 0.8061], ["Ga", 0.9748, 0.1998, 0.9069], ["N", 0.8245, 0.9558, 0.5946], ["O", 0.0875, 0.8766, 0.5629], ["Ga", 0.0439, 0.5606, 0.9419], ["O", 0.0021, 0.7295, 0.8201], ["Ga", 0.4864, 0.6846, 0.612], ["O", 0.6478, 0.2328, 0.8952], ["O", 0.9607, 0.6234, 0.721], ["O", 0.3721, 0.8663, 0.4242], ["N", 0.7754, 0.6918, 0.787], ["N", 0.6327, 0.6385, 0.4447], ["N", 0.5028, 0.5064, 0.6188], ["Ga", 0.8533, 0.9845, 0.838], ["O", 0.4626, 0.7763, 0.9489], ["Ga", 0.2985, 0.4993, 0.8957], ["O", 0.5431, 0.9798, 0.9022], ["O", 0.1267, 0.1237, 0.9885], ["N", 0.4713, 0.4577, 0.8755], ["Ga", 0.9312, 0.7512, 0.7674], ["O", 0.6402, 0.7286, 0.5883], ["N", 0.8064, 0.4051, 0.7383], ["O", 0.4543, 0.3149, 0.9557], ["O", 0.5231, 0.9875, 0.4673], ["Ga", 0.3651, 0.767, 0.8407], ["Ga", 0.6359, 0.0969, 0.9312], ["O", 0.2067, 0.2021, 0.6747], ["O", 0.8395, 0.1014, 0.6775], ["Ga", 0.3146, 0.6324, 0.5111], ["Ga", 0.8175, 0.4634, 0.9075], ["Ga", 0.8976, 0.8934, 0.9223], ["N", 0.1448, 0.1307, 0.4463], ["N", 0.8416, 0.1581, 0.8031], ["Ga", 0.811, 0.9392, 0.6528], ["Ga", 0.5436, 0.001, 0.7155], ["N", 0.847, 0.5506, 0.6401], ["O", 0.6404, 0.3114, 0.8131], ["O", 0.7696, 0.7819, 0.6767], ["Al", 0.6903, 0.166, 0.678], ["O", 0.7572, 0.9947, 0.9503], ["Ga", 0.6868, 0.8942, 0.566], ["Ga", 0.4417, 0.1489, 0.5632], ["N", 0.3553, 0.4737, 0.5357], ["O", 0.3499, 0.0287, 0.6071], ["O", 0.5038, 0.4442, 0.4688], ["Ga", 0.8729, 0.8455, 0.4867], ["Ga", 0.2365, 0.0571, 0.7207], ["Ga", 0.9725, 0.4709, 0.7506], ["N", 0.2298, 0.4675, 0.6421], ["Ga", 0.159, 0.7542, 0.5914], ["O", 0.7992, 0.8417, 0.4375], ["N", 0.2142, 0.4914, 0.945], ["O", 0.345, 0.7183, 0.7857], ["O", 0.2909, 0.9848, 0.9562], ["Ga", 0.2517, 0.6297, 0.6609], ["O", 0.9846, 0.7251, 0.4979], ["Ga", 0.0961, 0.7062, 0.8676], ["Ga", 0.0035, 0.1436, 0.6769], ["O", 0.3029, 0.9066, 0.8693], ["Ga", 0.1362, 0.975, 0.8693], ["N", 0.0559, 0.0833, 0.7298], ["O", 0.9645, 0.2672, 0.9574], ["Al", 0.6215, 0.7498, 0.6951], ["Ga", 0.8385, 0.4116, 0.677], ["Ga", 0.7313, 0.2444, 0.7666], ["Ga", 0.5939, 0.4609, 0.6671], ["Ga", 0.0087, 0.128, 0.786], ["Ga", 0.4707, 0.3448, 0.8275], ["Al", 0.0238, 0.4398, 0.8537], ["N", 0.5553, 0.8378, 0.7401], ["O", 0.8266, 0.282, 0.5509], ["O", 0.996, 0.4791, 0.8039], ["N", 0.9896, 0.5795, 0.8861], ["O", 0.6377, 0.6383, 0.9804], ["Ga", 0.4604, 0.2725, 0.7366], ["Ga", 0.7111, 0.5492, 0.7589], ["Ga", 0.0267, 0.9051, 0.7285], ["O", 0.5182, 0.7888, 0.6559], ["Ga", 0.1439, 0.3626, 0.6776], ["O", 0.4629, 0.7348, 0.5188], ["Ga", 0.3959, 0.9102, 0.9227], ["O", 0.678, 0.4392, 0.9416], ["Ga", 0.8511, 0.679, 0.8476], ["N", 0.3757, 0.969, 0.6981], ["O", 0.1971, 0.8888, 0.7407], ["O", 0.2718, 0.9443, 0.5113], ["Ga", 0.3849, 0.9025, 0.6442], ["N", 0.3293, 0.2681, 0.5965], ["N", 0.8101, 0.8312, 0.8757], ["N", 0.6057, 0.1732, 0.7302], ["O", 0.9807, 0.3179, 0.6674], ["O", 0.6871, 0.9505, 0.8192], ["N", 0.3839, 0.3972, 0.7756], ["O", 0.3198, 0.1812, 0.7483], ["N", 0.6647, 0.5166, 0.5376], ["O", 0.5624, 0.5559, 0.7889], ["O", 0.8914, 0.0596, 0.8906], ["O", 0.028, 0.492, 0.4766], ["Ga", 0.6252, 0.6662, 0.5033], ["N", 0.9002, 0.3351, 0.8765], ["Al", 0.9231, 0.701, 0.6714], ["O", 0.9775, 0.8642, 0.6731], ["N", 0.5396, 0.7539, 0.844], ["O", 0.6306, 0.0198, 0.6643], ["Ga", 0.3836, 0.346, 0.4933], ["O", 0.5347, 0.9868, 0.5539], ["O", 0.0292, 0.9918, 0.8223], ["Ga", 0.2292, 0.1412, 0.6206], ["O", 0.8701, 0.5259, 0.9582], ["O", 0.0712, 0.1349, 0.5442], ["Ga", 0.1253, 0.8338, 0.4987], ["O", 0.1255, 0.4, 0.733], ["O", 0.6269, 0.5853, 0.7054], ["O", 0.9128, 0.6078, 0.5624], ["Ga", 0.4021, 0.5687, 0.7633], ["Al", 0.0247, 0.5862, 0.5212], ["O", 0.8731, 0.3728, 0.4338], ["N", 0.0988, 0.6561, 0.9863], ["O", 0.6998, 0.2531, 0.4703], ["N", 0.2286, 0.714, 0.4697], ["O", 0.2604, 0.6533, 0.8665], ["Ga", 0.2293, 0.316, 0.7696], ["O", 0.3439, 0.1861, 0.5154]]}, "definitions": "The barrier for holes is the channel's valence edge less the insulator's, and that for electrons is the insulator's conduction edge less the channel's. By our own rule, the glass's valence edge passes over one filled level for every 20 anions, which in oxides usually puts it 0.2 to 0.7 eV under the highest, and with nitrogen can put it further. Its conduction edge passes over up to as many empty levels that are spread over fewer than ten atoms.", "notes_on_the_results": {"why_null": "Most of this design's stacks have no gap, so charge can cross their interfaces and pin the line-up. The mean barriers are left null, as are those of each stack with no gap."}, "run_times": ["r²SCAN and HSE06 on the channel's crystal in our DFT code (8 atoms): 26 s on 16 vCPUs (Intel Xeon).", "melt, quench and vibrations of the glass with PET-MAD, 6 runs (129 atoms): 1,239 to 4,733 s each on 4 vCPUs (AMD EPYC, Intel Xeon).", "r²SCAN relaxation of the glass in our DFT code, 6 runs (129 atoms): 116 to 1,002 s each on 16 vCPUs (AMD EPYC, Intel Xeon).", "levels of the glass in our DFT code, once with HSE06 and twice with dielectric-dependent PBE0, 6 runs (129 atoms): 725 to 1,958 s each on 16 vCPUs (AMD EPYC, Intel Xeon).", "melt and quench of the insulator on the channel with PET-MAD, 10 runs (247 atoms): 1,056 to 2,145 s each on 16 vCPUs (AMD EPYC).", "r²SCAN relaxation of the stack in our DFT code, 10 runs (247 atoms): 146 to 595 s each on 16 vCPUs (AMD EPYC, Intel Xeon)."]}